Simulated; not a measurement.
{"formula": "Ba2Pd4InSn", "space_group": "P-3m1", "property": "plasma frequency and Fermi velocity", "method": {"name": "r²SCAN", "program": "The DFT code and BoltzTraP2 26.3.1", "known_error": "In our tests on 28 metals, its plasma frequencies missed the measured ones by 13% in the median and were mostly too high, most of all in the magnets Fe and FeSn, at 1.7 and 2.6 times the measured."}, "notes": ["BoltzTraP2 interpolated the bands from 15343 irreducible k-points. The sums over the Fermi surface are at 300 K, without spin–orbit coupling. The plasma frequency is Drude's, unscreened. All electrons are taken to have one mean free path λ, which isn't calculated. Correlations that make electrons heavier are left out."], "values": {"plasma_frequency_eV": 4.75, "rms_fermi_velocity_1e5_m_per_s": 6.76, "resistivity_times_mean_free_path_1e-16_ohm_m2": 15.8, "lowest_plasma_frequency_eV": 1.05, "highest_plasma_frequency_eV": 5.77, "resistivity_times_mean_free_path_along_best_axis_1e-16_ohm_m2": 10.8, "resistivity_times_mean_free_path_along_worst_axis_1e-16_ohm_m2": 186}, "structure": {"cell": {"a": 4.655, "c": 11.088}, "sites": [["Ba", "2d", "1/3", "2/3", 0.2533], ["Pd", "2d", "1/3", "2/3", 0.5432], ["Pd", "2d", "1/3", "2/3", 0.9609], ["In", "1a", 0, 0, 0], ["Sn", "1b", 0, 0, 0.5]], "relaxed_in": "r²SCAN", "starting_structure": "a calculated one from the Open Quantum Materials Database"}, "ground_state": {"method": "r²SCAN", "program": "dft", "energy_above_hull_meV_per_atom": 20, "magnetic_order": "none"}, "notes_on_the_results": {"notes": ["The plasma frequency is 5.77 eV in the ab plane and 1.05 along c, with a root mean square of 4.75. On their own k-mesh, these sums have 0.49 states per eV and atom at the Fermi level.", "The resistivity times λ is 10.8 × 10⁻¹⁶ Ω m² in the ab plane and 186 along c, with a harmonic mean of 15.8."]}, "run_times": {"this_property": ["r²SCAN single point with band energies (8 atoms, 243 k-points, bands at 54 k-points): 19 s on 4 vCPUs (AMD EPYC).", "r²SCAN single point with band energies, 26 runs (8 atoms, 243 k-points): from 7 s (bands at 119 k-points) to 33 s (bands at 1,395 k-points) on 16 vCPUs (AMD EPYC), summing to 10 min.", "BoltzTraP2, band interpolation and Boltzmann transport, 5 runs (8 atoms, 5 bands): from 4 s (54 irreducible k-points) to 33 s (2,114 irreducible k-points) on 4 vCPUs (AMD EPYC), summing to 57 s.", "BoltzTraP2, band interpolation and Boltzmann transport, 2 runs (8 atoms, 5 bands): 1.8 min (5,439 irreducible k-points) and 21 min (15,343 irreducible k-points) on 32 vCPUs.", "Together these used 15 vCPU-hours."]}}